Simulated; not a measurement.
{"formula": "Ti3ZnIn", "space_group": "C2/m", "property": "altermagnetism and spin splitting", "method": {"name": "r²SCAN", "program": "dft", "known_error": "Its classing of a given order agreed with a second analysis for all 137 antiferromagnets in our tests, so it is as sure as the calculated order and structure."}, "notes": ["In the calculated order, spins are opposed in all of the Ti1–Ti1 pairs at 2.76 Å and in none of the Ti1–Ti3 pairs at 2.79 Å. An element's sites are numbered as they come in the structure. The real crystal's pattern can be another.", "The remaining notes are on the crystal's structure and ground state.", "r²SCAN can give a metal moments that are too large, or that the real one lacks, and can choose the wrong order."], "caution": "The crystal's structure or ground state is in some doubt; see the notes after the results.", "values": {"is_altermagnet": false, "largest_spin_moment_within_a_sphere_μB": 0.87}, "structure": {"cell": {"a": 13.683, "b": 4.512, "c": 5.685, "beta": 96.53}, "sites": [["Ti", "4i", -0.0031, 0, 0.2419], ["Ti", "4i", 0.2032, 0, 0.6658], ["Ti", "4i", 0.3984, 0, 0.049], ["Zn", "4i", 0.1946, 0, 0.1403], ["In", "4i", 0.3987, 0, 0.5464]], "relaxed_in": "r²SCAN", "starting_structure": "a calculated one from the Alexandria database"}, "ground_state": {"method": "r²SCAN", "program": "dft", "energy_above_hull_meV_per_atom": 72, "magnetic_order": "antiferromagnetic"}, "notes_on_the_results": {"notes": ["It isn't an altermagnet, since a translation takes one spin's atoms to the other's, which makes the two spins' bands the same at every k-point. None of the orders that were searched is one.", "The remaining notes are on the crystal's structure and ground state.", "The crystal's relaxation moved far from the starting structure."]}}